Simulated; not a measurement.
{"formula": "Sr2HfO4", "space_group": "Pbam", "property": "effective masses", "method": {"name": "r²SCAN without spin–orbit coupling or phonons, as the bare bands' conductivity masses, averaged over each edge's carriers at 300 K", "program": "The DFT code and BoltzTraP2 26.3.1", "known_error": "In our tests against HSE06 with spin–orbit coupling, r²SCAN's mean masses were 8% off for the electrons of 12 semiconductors and 13% off for the holes of nine, which were mostly too light."}, "notes": ["A carrier's mass is the harmonic mean over directions.", "The distance to the next band is the least at one k-point, among the states within 0.1 eV of the edge.", "The remaining notes are on the crystal's structure and ground state.", "The gap in r²SCAN is typically 20 to 30% too narrow, by our tests."], "caution": "The crystal's structure or ground state is in some doubt; see the notes after the results.", "structure": {"cell": {"a": 6.047, "b": 10.249, "c": 3.352}, "sites": [["Sr", "4g", 0.0665, 0.3204, 0], ["Hf", "2b", 0, 0, 0.5], ["O", "4g", 0.2129, 0.0461, 0], ["O", "4h", 0.1314, 0.8149, 0.5]], "relaxed_in": "r²SCAN", "starting_structure": "a calculated one from the Materials Project"}, "values": {"electron_mass_mₑ": 0.6, "electron_masses_by_direction_mₑ": {"along c": 0.4, "along a": 0.74, "along b": 0.9}, "electron_density_of_states_mass_mₑ": 0.62, "effective_density_of_conduction_states_at_300_K_per_cm3": 1.2e+19, "conduction_bottom_at": "Γ", "distance_to_the_next_conduction_band_eV": 0.47, "hole_mass_mₑ": 2.5, "hole_masses_by_direction_mₑ": {"along b": 1.7, "along c": 2.2, "along a": 6.6}, "hole_density_of_states_mass_mₑ": 2.9, "effective_density_of_valence_states_at_300_K_per_cm3": 1.3e+20, "valence_top_at": "Γ", "distance_to_the_next_valence_band_eV": 0.0}, "ground_state": {"method": "r²SCAN", "program": "dft", "energy_above_hull_meV_per_atom": 47, "magnetic_order": "none"}, "notes_on_the_results": {"notes": ["The remaining notes are on the crystal's structure and ground state.", "Another structure of this formula, one from the Materials Project in space group P4_2/ncm, lies 36 meV per atom below the crystal."]}, "run_times": {"this_property": ["r²SCAN single point with band energies (14 atoms, 48 k-points, bands at 54 k-points): 15 s on 4 vCPUs (AMD EPYC).", "r²SCAN single point with band energies, 5 runs (14 atoms, 48 k-points): from 11 s (bands at 194 k-points) to 17 s (bands at 96 k-points) on 16 vCPUs, summing to 66 s.", "BoltzTraP2, band interpolation and Boltzmann transport (14 atoms, 8 bands, 566 irreducible k-points): 19 s on 4 vCPUs (Intel Xeon).", "Together these used 20 vCPU-minutes."]}}